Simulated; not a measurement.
{"formula": "InS", "space_group": "I4/mmm", "property": "Raman spectrum", "method": {"name": "harmonic modes at Γ, from force constants, Born charges and Raman tensors by perturbation theory in r²SCAN, with Placzek's formula for a powder's areas at 532 nm and 300 K, off resonance", "program": "The DFT code, with our own scripts for the modes, their symmetries and their areas", "known_error": "In our tests on 40 insulators, half of 110 measured Raman lines were met within 1.4%, and nine in ten within 7%; none of those crystals had an imaginary mode at Γ."}, "notes": ["Strongest means of largest area. Widths aren't calculated, and a narrow line may stand taller.", "A mode whose frequency is imaginary or zero has no Raman strength.", "Only a few kinds of bond are examined in naming a mode's motion, so it may also stretch others.", "A negative frequency is an imaginary one.", "Wavevectors q are in the reciprocal axes of the conventional cell."], "caution": "Some of these results are doubtful; see the notes after them.", "values": {"lines_allowed_by_symmetry": 4, "strongest_line_cm-1": null, "strongest_line_percent_of_area": null, "strongest_line_efficiency_1e-9_per_cm_per_sr": null, "total_efficiency_1e-9_per_cm_per_sr": null, "lines": [{"frequency_cm-1": -32, "symmetry": "Eg", "area_percent_of_strongest": null, "kinetic_energy_and_motion": "In 100%"}, {"frequency_cm-1": 185, "symmetry": "A1g", "area_percent_of_strongest": null, "kinetic_energy_and_motion": "In 85%, S 15%"}, {"frequency_cm-1": 217, "symmetry": "Eg", "area_percent_of_strongest": null, "kinetic_energy_and_motion": "S 100%; stretches In–S"}, {"frequency_cm-1": 301, "symmetry": "A1g", "area_percent_of_strongest": null, "kinetic_energy_and_motion": "S 85%, In 15%"}], "optical_modes_by_where_symmetry_allows_them": {"Raman": "2A1g + 2Eg", "infrared": "A2u + Eu"}, "mean_electronic_permittivity": 11.3}, "structure": {"cell": {"a": 3.981, "c": 11.272}, "sites": [["In", "4e", 0, 0, 0.124], ["S", "4e", 0, 0, 0.3481]], "relaxed_in": "r²SCAN", "starting_structure": "a calculated one from the Materials Cloud three-dimensional crystals database, as copied in the data set Massive Atomic Diversity"}, "ground_state": {"method": "r²SCAN", "program": "dft", "energy_above_hull_meV_per_atom": 44, "magnetic_order": "none"}, "notes_on_the_results": {"notes": ["By the unsettled areas, the line of largest area above 50 cm⁻¹, at 185 cm⁻¹ and of symmetry A1g, has an efficiency of 9845 × 10⁻⁹ per cm and steradian, and 49% of the area of all the lines above 50 cm⁻¹. Together, they have 20136 × 10⁻⁹ per cm and steradian.", "The line at 301 cm⁻¹ is 100% as strong as the strongest, so a small error could make them change places.", "No strongest line or area counts as a value, since the structure is unstable as calculated.", "In the vibration at 185 cm⁻¹, with the largest move of an atom taken as 0.1 Å, the first-order changes of length include +0.02 Å for In–S (2.53 to 2.83 Å long) and −0.20 Å for In–In (2.79 Å long).", "With a least direct gap of only 1.40 eV in r²SCAN, the Raman strengths are rough, and in our test a gap of 1.2 eV gave ZnO the wrong strongest line. They grow fast as a gap narrows, so any error in the gap shows in them, and a laser of 2.33 eV that is near the real gap, or above it, gives other strengths, by resonance.", "An imaginary frequency means that in r²SCAN the crystal would distort along that vibration. Moving the atoms along the vibration at 32i cm⁻¹ would lower the space group to C2/m, or further, depending on how its components are combined.", "The polar mode at 31 cm⁻¹ is so soft that a small error in the forces would move it far.", "Its harmonic spectrum, by frozen waves, has a mode of 49i cm⁻¹ at the zone-boundary point q = (0, 0, 1), so the crystal may distort at 0 K, and all of this is for the undistorted structure.", "The remaining notes are on the crystal's structure and ground state.", "The crystal lies 44 meV per atom above another structure of this formula, one built by analogy with a form of InSe, in space group P6_3/mmc.", "Another structure of this formula, a measured one (COD 1540925) in space group Pnnm, lies 39 meV per atom below the crystal.", "In r²SCAN, a gap as narrow as this crystal's is often half the real one, or less."]}, "run_times": {"this_property": ["r²SCAN DFPT Γ-point phonons, permittivity and Born charges with their ground state (4 atoms, 243 k-points, 1,125-point k-mesh for the density and further k-points of its own for the field's response): 52 s on 4 vCPUs (Intel Xeon).", "r²SCAN DFPT Γ-point phonons with their ground state (4 atoms, 972 k-points): 53 s on 4 vCPUs (Intel Xeon Platinum 8259CL).", "r²SCAN DFPT Raman tensors and χ⁽²⁾ with their ground state (4 atoms, 6×6×6 k-mesh, 13×13×13 k-mesh for the density and further k-points of its own for the field's response): 75 s on 16 vCPUs (AMD EPYC).", "Together these used 27 vCPU-minutes."]}}